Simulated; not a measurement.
{"formula": "LuNpPO", "space_group": "Pmc2_1", "property": "magnetic ground state among collinear orders", "method": {"name": "r²SCAN", "program": "dft", "known_error": "On compounds of Ce, Yb and the actinides in our tests, it told rightly whether a magnet has a net moment or is an antiferromagnet in 29 of 41, and gave moments to 30 of 43 that have no magnetic order."}, "notes": ["The moments are spins alone, and a site's is that within a sphere whose radius is about 0.4 of its atom's shortest bond.", "The values with spin–orbit coupling rest on a further run, with no atom moved and the spins started along c. All the others leave it out. A small change in an actinide's spin doesn't show that the coupling matters little.", "A partly filled 5f shell has several states in r²SCAN, and a calculation can end in one that is up to 0.1 eV per atom above the lowest, with another gap and another ranking of the magnetic orders. In our tests, r²SCAN's volumes for metals with moments on uranium, plutonium or americium ran from 6% too small to 15% too large.", "The moments on neptunium are the spins alone, without the orbital moment, which opposes the spin and is usually as large or larger. The real moments on neptunium, and their order, may be quite different, and in many such metals they vanish.", "The fillings of the 5f orbitals in these states weren't compared, so some of the difference between them may not be a coupling of the spins.", "DFT can miss strong correlation in the 5f bands of neptunium, so the real states at the Fermi level may be quite different.", "r²SCAN can give a metal moments that are too large, or that the real one lacks, and can choose the wrong order."], "caution": "Some of these results are doubtful; see the notes after them.", "values": {"magnetic_order": "antiferromagnetic", "kind_of_order_is_decided_in_this_method": true, "net_moment_μB_per_formula_unit": 0.0, "site_moments_μB": {"Np": [3.34, -3.34], "P": [0.06, -0.06]}, "with_spin_orbit": {"sizes_of_spin_moments_μB": {"Np": 3.18}}, "without_it_on_the_same_k_points": {"sizes_of_spin_moments_μB": {"Np": 3.34}}, "list_of_orders": [{"order": "the ground state's order (spins opposed in all of the Np–Np pairs at 4.18 Å, none at 4.23 Å, all at 5.28 Å and all at 7.43 Å)", "energy_meV_per_magnetic_atom": -60}, {"order": "spins opposed in half of the Np–Np pairs at 4.18 Å, none at 4.23 Å, all at 5.28 Å and all at 7.43 Å", "energy_meV_per_magnetic_atom": -58}, {"order": "spins opposed in none of the Np–Np pairs at 4.18 Å, none at 4.23 Å, all at 5.28 Å and all at 7.43 Å", "energy_meV_per_magnetic_atom": -58}, {"order": "spins opposed in none of the Np–Np pairs at 4.18 Å, half at 4.23 Å, half at 5.28 Å and all at 7.43 Å", "energy_meV_per_magnetic_atom": -11.0}, {"order": "parallel spins", "energy_meV_per_magnetic_atom": 0}]}, "structure": {"cell": {"a": 4.155, "b": 7.466, "c": 5.833}, "sites": [["Lu", "2a", 0, 0.1195, 0], ["Np", "2b", 0.5, 0.2934, 0.4423], ["P", "2b", 0.5, 0.3337, 0.9372], ["O", "2a", 0, 0.1573, 0.3694]], "relaxed_in": "r²SCAN", "starting_structure": "a calculated one from the Open Quantum Materials Database"}, "ground_state": {"method": "r²SCAN", "program": "dft", "energy_above_hull_meV_per_atom": 318}, "notes_on_the_results": {"notes": ["By their coarse meshes of k-points, the list's energies can be several meV off.", "Spins are opposed in all of the Np–Np pairs at 4.15 Å and in none at 4.25 Å. The spins form (110) layers 1.5 to 2.1 Å apart, two up and two down.", "This is the lowest state found from 13 collinear starts. The list's distances and energies, per Np, are from rougher runs with fewer k-points, on the structure relaxed from parallel spins. With the two compared states relaxed and with the full k-points, this state lies 73 meV per Np below parallel spins. The list leaves out further states, from −6.1 up.", "Spin–orbit coupling takes the ground state's density of states at the Fermi level from 0.26 to 0.19 per eV per atom."]}}